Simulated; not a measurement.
{"title": "the first reaction of I• near the Ge–Ge back bond of (*Ge)GeI₃, on Ge(111), with one H on each top Ge atom (after 2 HI)", "sort": "an etchant's first reaction at a bond", "process": "chemical etching, by neutral molecules or atoms in a vacuum, with no ions, light or solvent", "equation": "the surface + I(g) → I (on its neighbour Ge39), with the surface's Ge30–Ge39 parted", "notation": "A star marks an atom that is bound to the rest of the solid, a dot a dangling bond, and (g) one molecule or atom in the gas.", "surface": "Ge(111), with one H on each top Ge atom. On the reacting Ge atom, I took the place of H. The surface had already been through (*Ge)₃GeI + HI(g) → (*Ge)₂GeI₂ + *GeH. Then came (*Ge)₂GeI₂ + HI(g) → (*Ge)GeI₃ + *GeH. Each earlier step gave the lowest such product that a search found, whatever its barrier.", "molecules": ["I, iodine atom"], "method": {"slab": "The slab was cut from the bulk crystal, with 3 bilayers and an H-capped back. The lowest bilayer and its H are held. For this record DFT relaxed all but the 27 held atoms of the slab's 76 (Ge₅₄H₁₉I₃), in a periodic cell of 12.00 by 12.00 Å at 120° (1.25 nm²) that is 25 Å high.", "dft": "Plane-wave PAW DFT, with a cutoff of 510 eV (around which the plane waves fade out), a 2×2 mesh of k-points shifted from Γ by 0.5 and 0.5 of a step, Gaussian smearing of 0.01 eV and a dipole correction. Each gas is one molecule in a box, at the same cutoff. Structures were converged on r²SCAN+rVV10's own forces, to 0.03 eV/Å unless a doubt says otherwise, by our optimiser, in which a learned potential only chooses the next point. Each energy is then a single point with a search for lower electronic states, magnetic ones included. The values in HSE06-D3(BJ), rev-vdW-DF2 and RPBE are such single points on r²SCAN+rVV10's structures, and not those methods' own minima or saddles. RPBE has no dispersion term, so can put a state that dispersion binds, as it does a large adsorbed molecule, far too high.", "search": "Paths were searched with the potential PET-MAD (PET-MAD-S 1.6, learned from r²SCAN without spin), with D3(BJ) added. From 2 choices of reacting atoms it relaxed 80 poses with the bonds half made, tried to climb from 9 of them to saddles, and drove the bonds from 26 other starts, and found 0 paths. The choices were of these sorts: at the reacting atom; at its neighbour. 2 of the lowest paths were then tried in DFT. The record gives one that runs downhill from the gas if there is one, and otherwise the lowest, preferring those without side reactions. Each saddle has a negative curvature in DFT, and was followed down on both sides. A lower path, or another reaction altogether, may exist. Any barrier between the gas and the path's start wasn't searched for in DFT. Beside those counts, a second search from 26 new starts, with another learned potential, offered DFT two further paths. The path that is given came from it. Paths that begin after some other reaction were refused. That was so for 12 of the first search's tries, so another reaction may come first.", "clusters": "A value “on a cluster” is the slab's in HSE06-D3(BJ), plus the named method's less HSE06-D3(BJ)'s on H17Ge8I2, which is cut from each structure around the reacting atoms, with H on its 15 cut bonds. A gas is its own cluster. Those runs are the DFT code's, all-electron and scalar-relativistic, with the functionals in x2c-TZVPPall with added diffuse functions, and with no counterpoise correction. Whatever the cluster leaves out, such as most of a molecule's binding by dispersion, stays the hybrid's.", "zero_point_terms": "They are harmonic, from the vibrations of 8 atoms at and around the reacting bonds, with all the others held.", "warnings": "The optimiser's points go through the program's interface for dynamics, which can warn of a trajectory's energy whenever the search jumps to an unrelated structure. A real change of electronic state at a given structure shows against its single point, and is then listed as a doubt."}, "known_errors": ["For five abstractions of H from silanes and germane by H or Br atoms in the gas, whose measured activation energies are 0.03 to 0.22 eV, r²SCAN+rVV10 and HSE06-D3(BJ) gave no barrier, and CCSD(T) on r²SCAN+rVV10's paths was 67% too low, so all missed our mark. The highest step of one atom's removal didn't predict the measured activation energies of eight whole etches of Si and SiO₂, and missed our mark. Three of those, all by halogens or their atoms, had a stage for which no path to a stable product was found, and the other five were off by 0.8 eV on average (about 80%).", "In a random 44 steps with a whole barrier, a harder search from another seed moved that by a mean 0.04 eV (3%), and lowered no highest saddle by over 0.05 eV, but in two it found only a barrier 0.3 or 0.5 eV (5 or 48%) higher. Of eight with a partial or stray path, it lowered one by 1.05 eV (75% of those barriers' mean). Of 11 with no barrier, it gave a saddle in one. ", "Energies are electronic ones, extrapolated to no smearing, with no zero-point, thermal or entropy terms and no spin–orbit coupling. They hold for this slab and coverage, and the slab's size wasn't varied for this case.", "A surface that earlier steps prepared may not be in its lowest form. ", "Only this bond was searched, so the etchant may react more easily at another. "], "doubts": ["Semilocal DFT spreads an unpaired electron too widely, which usually lowers a radical's barriers, and can remove them.", "Spin–orbit coupling is left out. It lowers a free halogen atom more than a bound one, so energies from the gas are too low, slightly for Cl and most for I.", "Some of these results are doubtful; see the notes after them."], "reacting_bonds": {"mechanism_searched": "A search for the cleavage of just this bond found no path from the whole etchant and surface. So this one asked only for the radical's binding to either of its atoms, and the equation tells what followed.", "how_the_search_began": "at its neighbour", "bonds_to_form": ["Ge39–I77"]}, "outcome": "One saddle was found on the path. In the adsorbed complex I77 is partly bonded to I72, at 3.24 Å. That counts as adsorption, since Ge46–I72 only stretches from 2.60 to 2.66 Å.", "values": [{"quantity": "barrier", "definition": "The energy of the saddle less that of the path's start.", "eV": {"r²SCAN+rVV10": 0.13, "HSE06-D3(BJ)": 0.26, "rev-vdW-DF2": 0.01, "RPBE": 0.15, "ωB97M-V on a cluster": null}, "agreement": "The slab's 3 methods with dispersion span 0.25 eV, or 192% of r²SCAN+rVV10's value.", "zero_point_term_to_add_eV": {"r²SCAN+rVV10": 0.0}}, {"quantity": "saddle's energy from the gas", "definition": "The energy of the saddle less that of the reactants apart. It's negative where the saddle lies below the gas's level.", "eV": {"r²SCAN+rVV10": -0.55, "HSE06-D3(BJ)": -0.48, "rev-vdW-DF2": -0.78, "RPBE": -0.09, "ωB97M-V on a cluster": null}, "agreement": "The slab's 3 methods with dispersion agree on the sign, and span 0.30 eV, or 55% of r²SCAN+rVV10's value. RPBE, without dispersion, has the same sign as r²SCAN+rVV10.", "zero_point_term_to_add_eV": {"r²SCAN+rVV10": 0.0}}, {"quantity": "reverse barrier", "definition": "The energy of the saddle less that of the path's end.", "eV": {"r²SCAN+rVV10": 0.66, "HSE06-D3(BJ)": 0.55, "rev-vdW-DF2": 0.77, "RPBE": 1.29, "ωB97M-V on a cluster": null}, "agreement": "The slab's 3 methods with dispersion span 0.22 eV, or 33% of r²SCAN+rVV10's value.", "zero_point_term_to_add_eV": {"r²SCAN+rVV10": -0.01}}, {"quantity": "adsorption energy", "definition": "The energy of the path's start less that of the reactants apart. It's negative where the gas binds, before it reacts. Only places near the reacting sites were searched.", "eV": {"r²SCAN+rVV10": -0.68, "HSE06-D3(BJ)": -0.74, "rev-vdW-DF2": -0.79, "RPBE": -0.23, "ωB97M-V on a cluster": -0.52}, "agreement": "The slab's 3 methods with dispersion agree on the sign, and span 0.11 eV, or 16% of r²SCAN+rVV10's value. RPBE, without dispersion, has the same sign as r²SCAN+rVV10.", "zero_point_term_to_add_eV": {"r²SCAN+rVV10": 0.0}}, {"quantity": "reaction energy", "definition": "The energy of the path's end less that of the reactants apart. It's negative where the step releases energy. The product is the minimum in which this path ends, and may not be the lowest.", "eV": {"r²SCAN+rVV10": -1.21, "HSE06-D3(BJ)": -1.03, "rev-vdW-DF2": -1.55, "RPBE": -1.37, "ωB97M-V on a cluster": null}, "agreement": "The slab's 3 methods with dispersion agree on the sign, and span 0.52 eV, or 43% of r²SCAN+rVV10's value. RPBE, without dispersion, has the same sign as r²SCAN+rVV10.", "zero_point_term_to_add_eV": {"r²SCAN+rVV10": 0.01}}], "notes": ["HSE06-D3(BJ)'s values, and those on a cluster that build on them, are less sure, since the program warned of the saddle (gap may close).", "ωB97M-V on a cluster gave no energy for the saddle and the path's end. A closed shell or a doublet on the cluster can't stand for the slab's spin."], "states": {"about": "All of these are r²SCAN+rVV10's, unless a key names another method. An atom's number is its place in the cell, and a bonded neighbour is any atom within about 1.3 times the sum of the covalent radii, which at a saddle can be a mere contact. Energies count from the surface before the step, with any arriving gas far away. An imaginary wavenumber is from DFT's curvature along a direction that the optimiser's model gave, so its size is a lower limit. Stiff vibrations are the harmonic ones above 1300 cm⁻¹, of the atoms around the reacting bonds alone. Bader's charges are left out where their basins were doubtful, and on a slab with covalent bonds between like atoms, where their signs can mislead. Löwdin's are on another scale, and are too positive by the electrons that their orbitals miss, as their mean shows. Atoms' moments are Hirshfeld's. A slab's gap and edges are those of the whole thin slab at its k-points, surface states and underside included, so they aren't the material's own. Those points omit Γ, so they can overstate even the slab's gap, and serve only to compare states. The dipole is the whole cell's, and is positive where its positive end is on top.", "in_order": [{"state": "the surface before the step", "is": "a minimum", "stiff_vibrations_per_cm": [2079, 2083], "bonded_neighbours_Å": {"Ge39": "Ge48 2.45, Ge54 2.45, Ge30 2.60, Ge46 2.65"}, "loewdin_charges_e": {"Ge39": 0.05, "mean of all atoms": 0.03}, "gap_eV": {"r²SCAN+rVV10": 0.75, "HSE06-D3(BJ)": 1.11}, "band_edges_from_the_vacuum_eV": {"r²SCAN+rVV10": {"highest_filled": -5.37, "lowest_empty": -4.63}, "HSE06-D3(BJ)": {"highest_filled": -5.55, "lowest_empty": -4.44}}, "dipole_e_Å": -0.44}, {"state": "the arriving gas", "is": "an atom of I", "bonded_neighbours_Å": {"I77": "none"}, "loewdin_charges_e": {"I77": 0.01, "mean of all atoms": 0.01}, "moments_muB": {"molecule": 1.0, "I77": 1.0}}, {"state": "the adsorbed complex", "is": "a minimum off the path, the lowest that was found with the gas whole, which may lie at another site", "energy_eV": -0.68, "lengths_Å": {"I77–I72": 3.24, "I77–H70": 2.81}, "other_bonds_since_the_reactants": "I72–I77 formed"}, {"state": "the path's start", "is": "a minimum", "energy_eV": -0.68, "lengths_Å": {"Ge39–I77": 4.49}, "stiff_vibrations_per_cm": [2113, 2131], "bonded_neighbours_Å": {"Ge39": "Ge48 2.44, Ge54 2.44, Ge30 2.60, Ge46 2.82", "I77": "I72 3.23"}, "loewdin_charges_e": {"Ge39": 0.08, "I77": -0.23, "mean of all atoms": 0.03}, "moments_muB": {"cell": 1.0, "I77": 0.59, "I72": 0.33}, "gap_eV": {"r²SCAN+rVV10": 0.48, "HSE06-D3(BJ)": 0.82}, "dipole_e_Å": -0.56, "other_bonds_since_the_reactants": "I72–I77 formed"}, {"state": "the saddle", "is": "a saddle", "energy_eV": -0.55, "lengths_Å": {"Ge39–I77": 3.78}, "imaginary_wavenumber_per_cm": 48, "stiff_vibrations_per_cm": [2118, 2126], "bonded_neighbours_Å": {"Ge39": "Ge48 2.45, Ge54 2.45, Ge30 2.70, Ge46 2.72", "I77": "none"}, "loewdin_charges_e": {"Ge39": 0.08, "I77": -0.32, "mean of all atoms": 0.03}, "moments_muB": {"cell": 0.43, "I77": 0.28}, "gap_eV": {"r²SCAN+rVV10": 0.0, "HSE06-D3(BJ)": 0.04}, "dipole_e_Å": -0.79}, {"state": "the path's end", "is": "a minimum", "energy_eV": -1.21, "lengths_Å": {"Ge39–I77": 2.6}, "stiff_vibrations_per_cm": [2035, 2035], "bonded_neighbours_Å": {"Ge39": "Ge48 2.49, Ge54 2.49, Ge46 2.52, I77 2.60", "I77": "Ge39 2.60"}, "loewdin_charges_e": {"Ge39": 0.15, "I77": -0.09, "mean of all atoms": 0.03}, "gap_eV": {"r²SCAN+rVV10": 0.0, "HSE06-D3(BJ)": 0.0}, "dipole_e_Å": -0.5, "other_bonds_since_the_reactants": "Ge30–Ge39 parted"}]}, "structures": {"about": "Positions in Å of the reacting groups and the atoms that hold them, with the vacuum along +z. The minima and saddles are r²SCAN+rVV10's. The slab is periodic in its plane, so two bonded atoms may be printed a cell apart.", "the path's start": "Ge30 4.00 4.69 11.80; Ge39 4.01 4.41 14.38; Ge46 3.88 5.79 16.84; Ge48 6.13 3.32 14.87; Ge54 1.90 3.30 14.89; I72 5.66 4.88 18.59; I77 4.29 1.98 18.15", "the saddle": "Ge30 4.00 4.69 11.90; Ge39 4.01 4.42 14.59; Ge46 3.98 5.74 16.97; Ge48 6.16 3.30 14.93; Ge54 1.86 3.29 14.93; I72 6.02 5.24 18.46; I77 4.06 2.13 17.59", "the path's end": "Ge30 4.00 4.63 12.08; Ge39 4.01 3.98 16.04; Ge46 4.01 5.75 17.82; Ge48 6.23 3.31 15.14; Ge54 1.79 3.31 15.14; I72 6.12 5.41 19.20; I77 4.01 2.19 17.92"}, "notes_on_the_results": {"doubts": ["By the path's end, Ge30–Ge39 parted too. The search didn't ask for that, and the energies include it.", "In the saddle and the path's end the total moment doesn't fit the number of electrons, since levels are partly filled over the k-points. That is no true spin state of one reacting site."]}, "run_times": ["r²SCAN+rVV10 relaxation, with the learned potential PET-MAD choosing the steps, 13 runs (72 to 77 atoms): 49 to 1,039 s each on 16 vCPUs (AMD EPYC, Intel Xeon).", "r²SCAN+rVV10 single point, with a search for lower electronic states, 16 runs (72 to 77 atoms): 160 to 1,021 s each on 16 vCPUs (AMD EPYC, AMD EPYC 9755, Intel Xeon).", "search for the lowest product with the learned potential PET-MAD and D3(BJ), 3 runs (74 to 77 atoms): 84 to 202 s each on 16 vCPUs (AMD EPYC, Intel Xeon).", "r²SCAN+rVV10 relaxation of a molecule in the DFT code, with the learned potential PET-MAD choosing the steps, 4 runs (1 to 5 atoms): 13 to 49 s each on 8 vCPUs (AMD EPYC, AMD EPYC 9755).", "r²SCAN+rVV10 single point of a molecule in the DFT code, with a search for lower electronic states, 4 runs (1 to 5 atoms): 13 to 74 s each on 8 vCPUs (AMD EPYC, Intel Xeon).", "relaxations with the learned potential PET-MAD and D3(BJ) (76 atoms): 192 s on 8 vCPUs (AMD EPYC).", "search for the step's paths with the learned potential PET-MAD and D3(BJ), 2 runs (77 atoms): 3,391 to 6,059 s each on 16 vCPUs (AMD EPYC).", "starts for a second search with the learned potential PET-MAD and D3(BJ), 2 runs (77 atoms): 105 to 152 s each on 8 vCPUs (AMD EPYC, Intel Xeon).", "searches for saddles and their ends with a learned potential, and not DFT, 2 runs (77 atoms): 18 to 19 s each on one shared H100.", "first guesses at the step's saddles with the learned potential PET-MAD and D3(BJ) (77 atoms): 131 s on 16 vCPUs (AMD EPYC).", "relaxations with a learned potential, and not DFT (72 atoms): 6 s on one shared H100.", "checks of the proposed structures with the learned potential PET-MAD and D3(BJ) (77 atoms): 39 s on 8 vCPUs (AMD EPYC).", "rev-vdW-DF2 single point of a molecule in the DFT code, with a search for lower electronic states, 2 runs (1 to 5 atoms): 21 to 57 s each on 8 vCPUs (AMD EPYC, AMD EPYC 9755).", "RPBE single point of a molecule in the DFT code, with a search for lower electronic states, 2 runs (1 to 5 atoms): 13 to 26 s each on 8 vCPUs (AMD EPYC, AMD EPYC 9755).", "HSE06-D3(BJ) single point of a molecule in the DFT code, with a search for lower electronic states, 2 runs (1 to 5 atoms): 38 to 60 s each on 8 vCPUs (AMD EPYC, AMD EPYC 9755).", "rev-vdW-DF2 single point, with a search for lower electronic states, 2 runs (72 to 76 atoms): 117 to 254 s each on 16 vCPUs (AMD EPYC, Intel Xeon).", "RPBE single point, with a search for lower electronic states, 2 runs (72 to 76 atoms): 76 to 124 s each on 16 vCPUs (AMD EPYC).", "HSE06-D3(BJ) single point, with a search for lower electronic states, 2 runs (72 to 76 atoms): 20 to 22 s each on one H100.", "r²SCAN+rVV10 force constants by finite differences in the DFT code, 6 runs (72 to 77 atoms): 488 to 2,209 s each on 16 vCPUs (AMD EPYC, Intel Xeon, Intel Xeon 6975P-C).", "r²SCAN+rVV10 force constants by finite differences in the DFT code, 2 runs (1 to 5 atoms): 93 to 137 s each on 8 vCPUs (AMD EPYC, AMD EPYC 9755).", "single points on a second search's paths with the learned potential PET-MAD and D3(BJ) (77 atoms): 47 s on 4 vCPUs (Intel Xeon).", "r²SCAN+rVV10 search for saddles and their ends in the DFT code, with the learned potential PET-MAD choosing the steps (77 atoms): 4,293 s on 16 vCPUs (AMD EPYC).", "rev-vdW-DF2 single points on 3 structures in the DFT code, with a search for lower electronic states (77 atoms): 352 s on 16 vCPUs (AMD EPYC).", "RPBE single points on 3 structures in the DFT code, with a search for lower electronic states (77 atoms): 424 s on 16 vCPUs (AMD EPYC).", "HSE06-D3(BJ) single points on 3 structures in the DFT code, with a search for lower electronic states (77 atoms): 122 s on one H100.", "single points of a molecule or a capped cluster in HSE06-D3(BJ), ωB97M-V, r²SCAN+rVV10, in a triple-zeta basis, in the DFT code, 2 runs (1 to 26 atoms): 7 to 71 s each on 8 vCPUs (AMD EPYC, AMD EPYC 9755).", "single points of a molecule or a capped cluster in HSE06-D3(BJ), ωB97M-V, r²SCAN+rVV10, in a triple-zeta basis, in the DFT code (27 atoms): 101 s on 16 vCPUs (AMD EPYC).", "search for open lines to the bond with the learned potential PET-MAD and D3(BJ) (77 atoms): 246 s on 16 vCPUs (AMD EPYC).", "r²SCAN+rVV10 search for a direct attack in the DFT code, with the learned potential PET-MAD choosing the steps, 5 runs (77 atoms): 1,708 to 12,046 s each on 16 vCPUs (AMD EPYC, AMD EPYC 9755, Intel Xeon 6975P-C, Intel Xeon Platinum 8375C)."]}